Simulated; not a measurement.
{"formula": "Cs2NaCoCl6", "space_group": "Immm", "property": "relaxed structure and formation energy", "method": {"name": "r²SCAN+U+rVV10 (U = 2.3 eV on Co)", "program": "dft", "known_error": "On oxides and halides with a U in our tests, it missed measured formation enthalpies by 0.03 eV per atom and volumes by 2% on average. Its competing phases and elements may have used any of our builds. Put on one zero, their energies agreed within 0.13 meV per atom in nine of ten, but about one magnetic run in fifty ended in another state."}, "notes": ["A learned potential took the relaxation's first steps, and DFT finished it. No distortion of lower symmetry was looked for, except any that an order of spins or orbitals brings, so the crystal may be unstable against one.", "The hull is built from a list of measured and predicted phases of these elements, in the same method. Most of those were relaxed by a learned potential and then loosely by DFT, which in a few left the potential's cell as it was.", "The energies of the metals with a U, and of O₂, F₂ and Cl₂, each have a shift that is fitted to measured formation enthalpies.", "A label such as Cl1 counts that element's sites, in the structure's order.", "The formation energy is relative to bcc Cs, bcc Na, Co's fitted energy and Cl₂'s fitted energy.", "Our list of phases has no other structure of this formula, so none was compared.", "Its gap is called direct or indirect in the zone of the magnetic cell, which is twice as large as the crystal's primitive cell and folds its bands.", "In our tests on five chlorides and bromides, the gap in r²SCAN with a U was up to 1.5 eV too narrow.", "r²SCAN+U+rVV10 can choose the wrong magnetic order, or give one to a crystal that really has none.", "With a U, an order of the d orbitals can distort a crystal far more than it really does."], "caution": "Some of these results are doubtful; see the notes after them.", "values": {"formation_energy_eV_per_atom": -1.678, "energy_above_hull_meV_per_atom": 31, "band_gap_eV": 1.0, "gap_is_direct": false, "least_direct_gap_eV": 1.08, "density_g_per_cm3": 3.48, "volume_Å3_per_atom": 26.74, "magnetic_order": "antiferromagnetic", "kind_of_order_is_decided_in_this_method": true, "net_moment_μB_per_formula_unit": 0.0, "dimensions_of_bonding": 3, "is_polar": false, "nearest_neighbours_Å": {"Co–Cl": 2.37, "Na–Cl": 2.73, "Cs–Cl": 3.6}, "neighbours": {"Cs": "12 Cl (2 at 3.60, 6 at 3.62 and 4 at 3.63 Å) [CsCl₁₂ cuboctahedron]", "Na": "6 Cl (2 at 2.73 and 4 at 2.74 Å) [NaCl₆ octahedron]", "Co": "6 Cl (4 at 2.37 and 2 at 2.40 Å) [CoCl₆ octahedron]", "Cl1": "1 Co at 2.40 Å, 1 Na at 2.73 Å and 4 Cs (2 at 3.60 and 2 at 3.62 Å)", "Cl2": "1 Co at 2.37 Å, 1 Na at 2.74 Å and 4 Cs (2 at 3.62 and 2 at 3.63 Å)"}, "lowest_mixture_of_other_formulas": [{"formula": "Cs2CoCl4", "space_group": "Pnma", "share_of_atoms": 0.35, "formation_energy_eV_per_atom": -1.82, "structure_is_from": "the Materials Project"}, {"formula": "CsCoCl3", "space_group": "P6_3/mmc", "share_of_atoms": 0.25, "formation_energy_eV_per_atom": -1.615, "structure_is_from": "the Materials Project"}, {"formula": "CsCl3", "space_group": "Pnma", "share_of_atoms": 0.2, "formation_energy_eV_per_atom": -1.248, "structure_is_by_analogy": true}, {"formula": "NaCl", "space_group": "Fm-3m", "share_of_atoms": 0.2, "formation_energy_eV_per_atom": -2.091, "structure_is_from": "the Materials Project"}], "energy_above_that_mixture_meV_per_atom": 31}, "structure": {"cell": {"a": 7.197, "b": 7.238, "c": 10.266}, "sites": [["Cs", "4i", 0, 0, 0.2503], ["Na", "2b", 0, 0.5, 0.5], ["Co", "2d", 0.5, 0, 0.5], ["Cl", "4j", 0.5, 0, 0.2659], ["Cl", "8n", 0.2311, 0.2677, 0]], "relaxed_in": "r²SCAN+U+rVV10 (U = 2.3 eV on Co)", "before_relaxation": {"source": "a calculated one from the Alexandria database", "space_group": "Fm-3m", "cell": {"a": 10.334}, "sites": [["Cs", "8c", 0.25, 0.25, 0.25], ["Na", "4a", 0, 0, 0], ["Co", "4b", 0.5, 0.5, 0.5], ["Cl", "24e", 0.2781, 0, 0]]}}, "notes_on_the_results": {"notes": ["The crystal's structure is within 0.1 Å of space group Fm-3m.", "The crystal's relaxation began in space group Fm-3m with 10 atoms in the primitive cell, and didn't keep that symmetry.", "Through its 6 Cl, Na shares corners with 6 Co. Through its 6 Cl, Co shares corners with 6 Na. That count leaves out Cs.", "Occupations of the d shells' natural orbitals, out of 1 for each spin, with U = 2.3 eV on Co: Co, majority 1.00 × 5 and minority 1.00, 0.46, 0.39, 0.10, 0.09.", "The electrons with a U may settle in several states, and this is the lowest that a search found in this cell. The orbitals with a U have less symmetry than the starting structure, and the atoms were free to follow."]}, "run_times": {"relaxation_and_ground_state": ["The learned potential PET-OMat, first guess at the structure, which DFT may not use (10 atoms): 7 s on 4 vCPUs (Intel Xeon).", "r²SCAN+U+rVV10 single point, 2 runs (10 atoms, spin-polarised): 48 s (4×4×4 k-mesh) and 66 s (3×3×3 k-mesh) on 4 vCPUs (Intel Xeon).", "r²SCAN+U+rVV10 search for the lowest filling of the orbitals, 3 runs (spin-polarised, light settings): from 65 s (20 atoms, 4 k-points) to 15 min (10 atoms, 2×2×2 k-mesh) on 4 vCPUs (Intel Xeon), summing to 21 min.", "r²SCAN+U+rVV10 single point, 13 runs: from 8 s (10 atoms, 3×3×3 k-mesh, light settings) to 47 s (20 atoms, 32 k-points, spin-polarised, light settings) on 4 vCPUs (Intel Xeon), summing to 4.7 min.", "r²SCAN+U+rVV10 single point, 5 runs (20 atoms, spin-polarised, light settings): from 7 s to 10 s (both of those: 32 k-points) on 16 vCPUs (AMD EPYC), summing to 40 s.", "r²SCAN+U+rVV10 relaxation (10 atoms, 4×4×4 k-mesh, 5 steps): 29 s on 4 vCPUs (Intel Xeon).", "r²SCAN+U+rVV10 relaxation, 6 runs (spin-polarised): from 9 s (10 atoms, 72 k-points, 2 steps) to 30 s (20 atoms, 3×3×3 k-mesh, 6 steps) on 16 vCPUs, summing to 91 s.", "r²SCAN+U+rVV10 single point with band energies, 2 runs (20 atoms, 72 k-points, spin-polarised): 20 s (bands at 37 k-points) and 29 s (bands at 52 k-points) on 16 vCPUs (AMD EPYC).", "Together these used 2.7 vCPU-hours."]}}